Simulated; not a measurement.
{"formula": "Sn2Te3", "space_group": "R-3m", "property": "relaxed structure and formation energy", "method": {"name": "r²SCAN+rVV10", "program": "dft", "known_error": "On layered crystals in our tests, it missed measured formation enthalpies by 0.08 eV per atom and volumes by 1.9% on average. Its competing phases and elements may have used one too. Put on one zero, their energies agreed within 0.13 meV per atom in nine of ten, but about one magnetic run in fifty ended in another state."}, "notes": ["A learned potential took the relaxation's first steps, and DFT finished it. No distortion of lower symmetry was looked for, except any that an order of spins or orbitals brings, so the crystal may be unstable against one.", "The values with spin–orbit coupling rest on a further run, with no atom moved. All the others leave it out.", "The hull is built from a list of measured and predicted phases of these elements, in the same method. Most of those were relaxed by a learned potential and then loosely by DFT, which in a few left the potential's cell as it was.", "The states at the Fermi level are averaged over about 0.1 eV.", "A label such as Te1 counts that element's sites, in the structure's order.", "The formation energy is relative to grey Sn and trigonal Te."], "values": {"formation_energy_eV_per_atom": -0.235, "energy_above_hull_meV_per_atom": 0, "cohesive_energy_eV_per_atom": 3.12, "band_gap_eV": 0.0, "states_at_fermi_level_per_eV_per_atom": 0.45, "unenhanced_sommerfeld_coefficient_mJ_per_K2_per_mol_of_atoms": 1.06, "density_g_per_cm3": 6.5, "volume_Å3_per_atom": 31.68, "magnetic_order": "none", "formation_energy_with_spin_orbit_eV_per_atom": -0.23, "band_gap_with_spin_orbit_eV": 0.0, "states_at_fermi_level_with_spin_orbit_per_eV_per_atom": 0.44, "dimensions_of_bonding": 2, "is_polar": false, "nearest_neighbours_Å": {"Sn–Te": 2.96}, "neighbours": {"Sn": "6 Te (3 at 2.96 and 3 at 3.13 Å) [SnTe₆ octahedron, angles 85 to 92°]", "Te1": "6 Sn at 3.13 Å", "Te2": "3 Sn at 2.96 Å"}, "lowest_mixture_of_other_formulas": [{"formula": "Sn3Te4", "space_group": "R-3m", "share_of_atoms": 0.933, "formation_energy_eV_per_atom": -0.252, "structure_is_from": "Alexandria"}, {"formula": "Te", "share_of_atoms": 0.067}], "energy_above_that_mixture_meV_per_atom": 0}, "structure": {"cell": {"a": 4.245, "c": 30.452}, "sites": [["Sn", "6c", 0, 0, 0.3973], ["Te", "3a", 0, 0, 0], ["Te", "6c", 0, 0, 0.2149]], "relaxed_in": "r²SCAN+rVV10", "before_relaxation": {"source": "a calculated one from the Alexandria database", "space_group": "R-3m", "cell": {"a": 4.264, "c": 31.408}, "sites": [["Sn", "6c", 0, 0, 0.3972], ["Te", "3a", 0, 0, 0], ["Te", "6c", 0, 0, 0.2155]]}}, "notes_on_the_results": {"notes": ["The strongest bonds, judged by their lengths, form layers, and the shortest contact between those is Te–Te at 3.83 Å.", "Another structure of this formula, one built by analogy with a form of Sn₂S₃, in space group Pnma, lies 43 meV per atom above the crystal.", "The relaxed crystal is itself among the listed phases, one from Alexandria.", "No moments survive from a start with parallel spins."]}, "run_times": {"relaxation_and_ground_state": ["The learned potential PET-MAD, first guess at the structure, which DFT may not use (5 atoms): 12 s on 4 vCPUs (Intel Xeon).", "r²SCAN+rVV10 single point, 3 runs (5 atoms): from 4 s (64 k-points, spin-polarised) to 10 s (338 k-points, spin-polarised, light settings) on 4 vCPUs, summing to 21 s.", "r²SCAN+rVV10 relaxation (5 atoms, 338 k-points, 7 steps): 11 s on 4 vCPUs (AMD EPYC 9R45).", "r²SCAN+rVV10 relaxation (5 atoms, 722 k-points, 6 steps): 10 s on 16 vCPUs (AMD EPYC).", "r²SCAN+rVV10 single point with band energies (5 atoms, 392 k-points, bands at 180 k-points): 18 s on 4 vCPUs (Intel Xeon 6975P-C).", "r²SCAN+rVV10 single point with density of states (5 atoms, 121 k-points, 968-point k-mesh for the density of states): 15 s on 4 vCPUs (Intel Xeon).", "r²SCAN+rVV10+SOC single point with density of states (5 atoms, 121 k-points, 968-point k-mesh for the density of states): 17 s on 16 vCPUs (Intel Xeon).", "Together these used 12 vCPU-minutes."]}}